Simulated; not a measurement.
{"formula": "Cs2OsCl6", "space_group": "Fm-3m", "property": "Mössbauer parameters", "of": {"nucleus": "189Os"}, "method": {"name": "r²SCAN+rVV10", "program": "dft", "known_error": "These runs use the DFT code's usual PAW data, as the ground state did."}, "notes": ["The parameters are for atoms at rest. Velocities are for the γ ray of 36.2 keV. The coupling is eQVzz, for the ground level's tabulated quadrupole moment Q of +860 mb (Stone, IAEA, INDC(NDS)-0833, 2021).", "The hyperfine field rests on the calculated magnetic order, leaves out its orbital and dipolar parts, which can be as large, and isn't given as a value. It has hardly been tested at this nucleus, and may be several times off.", "The isomer shift is against a source of ¹⁸⁹Ir, from the density at the nucleus by a straight line that is fitted to the measured shifts of 5 sites. So few sites, none of them in an alloy, make the known error itself unsure, and three of them are complex ions, which we calculated in salts of our own choice. We haven't compared this nucleus's calculated couplings with measured ones.", "Spin–orbit coupling is left out, which can move the gradients at and beside Os. In our tests it moved some heavy elements' by next to nothing, and Bi's in Bi₂Se₃ by over half.", "The gradients are those of the magnetic state, whose order, uneven filling of the orbitals or slight distortion can give a site a gradient or an asymmetry that the structure's symmetry forbids.", "The gradient at Os depends on how its open d shell is filled, which spin–orbit coupling, left out here, can change. In our tests on four salts of Fe with nearly degenerate d orbitals, the splittings were mostly 1.6 to 3 times too large.", "The remaining notes are on the crystal's structure and ground state.", "The ground state's two gaps alone don't show whether spin–orbit coupling has inverted the bands.", "Without a U, the gap in r²SCAN+rVV10 of a compound with moments on an open d shell can be several times too narrow.", "With spin–orbit coupling a gap in r²SCAN+rVV10 is usually too narrow, unless the bands are inverted, so it needn't be nearer the real one than the gap without.", "The magnetic orders were compared without spin–orbit coupling, which is strong on Os, and can change which is lowest.", "r²SCAN+rVV10 can choose the wrong magnetic order, or give one to a crystal that really has none."], "caution": "The crystal's structure or ground state is in some doubt; see the notes after the results.", "structure": {"cell": {"a": 10.124}, "sites": [["Cs", "8c", 0.25, 0.25, 0.25], ["Os", "4a", 0, 0, 0], ["Cl", "24e", 0.2317, 0, 0]], "relaxed_in": "r²SCAN+rVV10", "starting_structure": "a calculated one, made by putting other elements into a structure from the Materials Project or the Crystallography Open Database and relaxing it with the learned potential PET-OMat"}, "values": {"sites": {"Os": {"isomer_shift_mm_per_s": 0.96, "quadrupole_coupling_mm_per_s": -27.85, "Vzz_1e21_V_per_m2": -39.1, "asymmetry": 0, "Vzz_axis": "along ⟨111⟩", "contact_hyperfine_field_T": null}}}, "ground_state": {"method": "r²SCAN+rVV10", "program": "dft", "energy_above_hull_meV_per_atom": 0, "magnetic_order": "ferromagnetic", "kind_of_order_is_decided_in_this_method": false}, "notes_on_the_results": {"notes": ["At Os the calculation gives a contact hyperfine field of −51.4 T, counted as positive along the crystal's net spin moment.", "By Löwdin's projections in the DFT code, Os's d orbitals hold 6.35 electrons, and dxy + dx²−y² − (dxz + dyz)/2 − dz² is −0.60, with z along the axis of Vzz. These counts move charge from anions to cations, so they compare only between sites with like neighbours, and to about 0.03 electron. A positive imbalance makes Vzz more positive, but uneven p orbitals, which aren't counted, often outweigh it.", "The structure's symmetry would allow no gradient at Os, but the calculated crystal lies slightly off that symmetry, by too little to be shown.", "The remaining notes are on the crystal's structure and ground state.", "A distortion to a lower symmetry strains the crystal by up to 0.2%, which is averaged out in the structure that is given.", "By the formula's charges, its Os has four 5d electrons, and in an octahedron spin–orbit coupling usually leaves such an ion with no moment (J = 0). So the real crystal may well have no moments on Os, and no order of them. In our tests K₂OsBr₆ and Ba₂YIrO₆ kept their moments even with the coupling, though both are really non-magnetic (Warzanowski et al., doi:10.1103/PhysRevB.108.125120, 2023; and Hammerath et al., arXiv:1707.06027, 2017)."]}, "run_times": {"this_property": ["r²SCAN+rVV10 single point with electric field gradients (9 atoms, 196 k-points, spin-polarised): 56 s on 4 vCPUs (Intel Xeon).", "r²SCAN+rVV10 single point (9 atoms, 196 k-points, spin-polarised): 25 s on 16 vCPUs (Intel Xeon).", "Together these used 10 vCPU-minutes."]}}